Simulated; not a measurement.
{"formula": "Mg4PdAg2", "space_group": "R-3m", "property": "Bader charges", "method": {"name": "r²SCAN, with Bader's analysis of the density", "program": "our DFT code", "known_error": "In our tests on over 100 crystals, our DFT code's and VASP's mean charges of an element differed by 0.01 e in the median, and by about 0.3 e at most, in perchlorates, where our DFT code's match a calculation with all the electrons."}, "notes": ["Sites are numbered by element in the order of the structure's list, and are given only where an element's atoms differ by 0.05 e or more.", "A Bader charge is not an oxidation state: in a salt it's usually smaller, and in an alloy it also counts how the atoms share the space.", "Our own script averages the atoms' charges, and gives any maximum of the density on a bond between two like atoms of a non-metal or metalloid to those atoms.", "Electrons between the atoms, as in an electride, count as an atom's unless the density has a maximum there."], "structure": {"cell": {"a": 4.566, "c": 22.235}, "sites": [["Mg", "6c", 0, 0, 0.1264], ["Mg", "6c", 0, 0, 0.3765], ["Pd", "3a", 0, 0, 0], ["Ag", "6c", 0, 0, 0.2534]], "relaxed_in": "r²SCAN", "starting_structure": "a calculated one from the Alexandria database"}, "values": {"mean_charges_e": {"Mg": 1.5, "Pd": -1.88, "Ag": -2.07}, "charges_of_unlike_sites_e": {"Mg1": 1.46, "Mg2": 1.54}, "mean_basin_volumes_Å3": {"Mg": 7.2, "Pd": 29.2, "Ag": 37.9}}, "ground_state": {"method": "r²SCAN", "program": "our DFT code", "energy_above_hull_meV_per_atom": 51, "magnetic_order": "none"}, "run_times": {"this_property": ["Our DFT code, r²SCAN single point with Bader charges (7 atoms, 864 k-points): 16 s on 4 vCPUs (AMD EPYC)."]}}